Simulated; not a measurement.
{"formula": "La4Sn5Si2", "space_group": "P2/m", "property": "electric field gradients and quadrupole couplings", "method": {"name": "r²SCAN", "program": "dft", "known_error": "In our tests on 74 crystals, 83 quadrupole couplings of various elements lay typically 10% from the measured ones, and within 25% four times in five, though small ones can be far off."}, "notes": ["The gradients are for atoms at rest. Vzz is the tensor's principal value of largest size. A coupling is the size of eQVzz/h, for the isotope's tabulated quadrupole moment Q (Stone, IAEA, INDC(NDS)-0833, 2021). A site's number counts its element's sites in the structure's order.", "Spin–orbit coupling is left out, which can move the gradients at and beside Sn. In our tests it moved some heavy elements' by next to nothing, and Bi's in Bi₂Se₃ by over half."], "caution": "Some of these results are doubtful; see the notes after them.", "structure": {"cell": {"a": 7.585, "b": 4.57, "c": 8.931, "beta": 93.38}, "sites": [["La", "2m", 0.2638, 0, 0.6023], ["La", "2m", 0.2799, 0, 0.1395], ["Sn", "1b", 0, 0.5, 0], ["Sn", "2n", 0.0611, 0.5, 0.344], ["Sn", "2n", 0.3695, 0.5, 0.868], ["Si", "2n", 0.4185, 0.5, 0.382]], "relaxed_in": "r²SCAN", "starting_structure": "a calculated one from the Alexandria database"}, "values": {"sites": {"La1": {"Vzz_1e21_V_per_m2": 2.39, "asymmetry": 0.14, "Vzz_axis": "at 44° to its shortest bond (to Si)", "isotope": "139La", "quadrupole_coupling_size_MHz": 11.9, "highest_NQR_line_MHz": 2.54}, "La2": {"Vzz_1e21_V_per_m2": 2.45, "asymmetry": 0.8, "Vzz_axis": "at 78° to its shortest bond (to Si)", "isotope": "139La", "quadrupole_coupling_size_MHz": 12.2, "highest_NQR_line_MHz": 2.43}, "Sn1": {"Vzz_1e21_V_per_m2": 26.7, "asymmetry": 0.68}, "Sn2": {"Vzz_1e21_V_per_m2": -17.8, "asymmetry": 0.19}, "Sn3": {"Vzz_1e21_V_per_m2": -18.9, "asymmetry": 0.39}, "Si": {"Vzz_1e21_V_per_m2": -2.96, "asymmetry": 0.44}}}, "ground_state": {"method": "r²SCAN", "program": "dft", "energy_above_hull_meV_per_atom": 27, "magnetic_order": "none"}, "notes_on_the_results": {"notes": ["At Sn1, Sn2, Sn3 and Si, a coarser mesh of k-points may change the gradient by up to a quarter, or by 0.04 × 10²¹ V/m² where it is small.", "Where the asymmetry is near 1, Vzz's sign and axis say little."]}, "run_times": {"this_property": ["r²SCAN single point with electric field gradients, 2 runs (11 atoms): 13 s (280 k-points) and 25 s (588 k-points) on 16 vCPUs (AMD EPYC)."]}}